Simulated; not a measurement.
{"formula": "Ba3AlF9", "space_group": "Pnma", "property": "infrared spectrum", "method": {"name": "r²SCAN, from the harmonic vibrations at Γ and the Born charges", "program": "dft", "known_error": "In our tests of r²SCAN on 200 measured infrared and Raman lines of 41 crystals, half of the frequencies were within 1.6% and nine in ten within 7%, soft ones worst, but no intensity was compared with a measurement."}, "notes": ["By symmetry, the optical modes are 23Ag + 16B1g + 23B2g + 16B3g, seen in Raman spectra alone; 22B1u + 15B2u + 22B3u, seen in infrared spectra alone; and 16Au, seen in neither.", "Only a few kinds of bond are examined in naming a mode's motion, so it may also stretch others.", "The lines are at their harmonic, transverse frequencies. Stability away from Γ wasn't calculated. Intensities are areas, averaged over directions and for a mole of the formula as it's written. A relative one has the largest as 100, and is null where symmetry forbids the line. Brackets give the direction of the field that is absorbed. Only the main shares of the kinetic energy are given.", "The remaining notes are on the crystal's structure and ground state.", "The gap of a halide in r²SCAN is typically 25 to 35% too narrow, by our tests."], "caution": "Some of these results are doubtful; see the notes after them.", "structure": {"cell": {"a": 10.072, "b": 5.543, "c": 14.835}, "sites": [["Ba", "4c", 0.053, 0.25, 0.1015], ["Ba", "4c", 0.1699, 0.25, 0.5429], ["Ba", "4c", 0.2653, 0.25, 0.8202], ["Al", "4c", 0.4788, 0.25, 0.1682], ["F", "4c", 0.1381, 0.25, 0.275], ["F", "4c", 0.3281, 0.25, 0.1011], ["F", "4c", 0.3601, 0.25, 0.6523], ["F", "8d", 0.0458, 0.0179, 0.4071], ["F", "8d", 0.0812, 0.5192, 0.7413], ["F", "8d", 0.1491, 0.0032, 0.9567]], "relaxed_in": "r²SCAN", "starting_structure": "a measured one from the Crystallography Open Database"}, "values": {"infrared_active_lines": 59, "strongest_line_cm-1": 592, "its_intensity_km_per_mol": 461, "total_intensity_km_per_mol": 3355, "highest_polar_longitudinal_frequency_cm-1": 658, "lines": [{"frequency_cm-1": 16, "symmetry": "Au", "relative_intensity": null, "raman_active": false, "kinetic_energy": "Ba 67%, F 33%"}, {"frequency_cm-1": 23, "symmetry": "B2u (∥ b)", "relative_intensity": 22, "raman_active": false, "kinetic_energy": "F 71%, Ba 26%"}, {"frequency_cm-1": 35, "symmetry": "B1g", "relative_intensity": null, "raman_active": true, "kinetic_energy": "F 80%"}, {"frequency_cm-1": 43, "symmetry": "Au", "relative_intensity": null, "raman_active": false, "kinetic_energy": "F 65%, Ba 32%"}, {"frequency_cm-1": 44, "symmetry": "B1u (∥ c)", "relative_intensity": 0, "raman_active": false, "kinetic_energy": "Ba 78%, F 22%"}, {"frequency_cm-1": 45, "symmetry": "B3g", "relative_intensity": null, "raman_active": true, "kinetic_energy": "F 71%, Ba 25%"}, {"frequency_cm-1": 53, "symmetry": "Ag", "relative_intensity": null, "raman_active": true, "kinetic_energy": "Ba 79%, F 17%"}, {"frequency_cm-1": 58, "symmetry": "B2u (∥ b)", "relative_intensity": 0, "raman_active": false, "kinetic_energy": "Ba 52%, F 48%"}, {"frequency_cm-1": 62, "symmetry": "Ag", "relative_intensity": null, "raman_active": true, "kinetic_energy": "Ba 65%, F 31%"}, {"frequency_cm-1": 63, "symmetry": "B3g", "relative_intensity": null, "raman_active": true, "kinetic_energy": "Ba 60%, F 39%"}, {"frequency_cm-1": 65, "symmetry": "B2g", "relative_intensity": null, "raman_active": true, "kinetic_energy": "Ba 79%, F 20%"}, {"frequency_cm-1": 68, "symmetry": "B1g", "relative_intensity": null, "raman_active": true, "kinetic_energy": "Ba 83%, F 17%"}, {"frequency_cm-1": 71, "symmetry": "Au", "relative_intensity": null, "raman_active": false, "kinetic_energy": "Ba 58%, F 38%"}, {"frequency_cm-1": 73, "symmetry": "B3u (∥ a)", "relative_intensity": 0, "raman_active": false, "kinetic_energy": "Ba 80%, F 16%"}, {"frequency_cm-1": 74, "symmetry": "B1g", "relative_intensity": null, "raman_active": true, "kinetic_energy": "Ba 57%, F 43%"}, {"frequency_cm-1": 75, "symmetry": "B2g", "relative_intensity": null, "raman_active": true, "kinetic_energy": "Ba 83%, F 16%"}, {"frequency_cm-1": 76, "symmetry": "Ag", "relative_intensity": null, "raman_active": true, "kinetic_energy": "Ba 83%, F 16%"}, {"frequency_cm-1": 77, "symmetry": "B3u (∥ a)", "relative_intensity": 0, "raman_active": false, "kinetic_energy": "Ba 78%, F 21%"}, {"frequency_cm-1": 77, "symmetry": "B1u (∥ c)", "relative_intensity": 1, "raman_active": false, "kinetic_energy": "Ba 81%, F 18%"}, {"frequency_cm-1": 85, "symmetry": "B3g", "relative_intensity": null, "raman_active": true, "kinetic_energy": "Ba 69%, F 30%"}, {"frequency_cm-1": 86, "symmetry": "B1g", "relative_intensity": null, "raman_active": true, "kinetic_energy": "Ba 56%, F 44%"}, {"frequency_cm-1": 88, "symmetry": "Au", "relative_intensity": null, "raman_active": false, "kinetic_energy": "Ba 58%, F 41%"}, {"frequency_cm-1": 90, "symmetry": "B3u (∥ a)", "relative_intensity": 6, "raman_active": false, "kinetic_energy": "F 60%, Ba 34%"}, {"frequency_cm-1": 92, "symmetry": "Ag", "relative_intensity": null, "raman_active": true, "kinetic_energy": "F 50%, Ba 46%"}, {"frequency_cm-1": 94, "symmetry": "B3g", "relative_intensity": null, "raman_active": true, "kinetic_energy": "F 64%, Ba 35%"}, {"frequency_cm-1": 94, "symmetry": "B1u (∥ c)", "relative_intensity": 0, "raman_active": false, "kinetic_energy": "Ba 89%"}, {"frequency_cm-1": 95, "symmetry": "B2g", "relative_intensity": null, "raman_active": true, "kinetic_energy": "Ba 90%"}, {"frequency_cm-1": 95, "symmetry": "B2u (∥ b)", "relative_intensity": 5, "raman_active": false, "kinetic_energy": "Ba 93%"}, {"frequency_cm-1": 97, "symmetry": "Au", "relative_intensity": null, "raman_active": false, "kinetic_energy": "F 87%"}, {"frequency_cm-1": 97, "symmetry": "B2g", "relative_intensity": null, "raman_active": true, "kinetic_energy": "Ba 62%, F 30%"}, {"frequency_cm-1": 99, "symmetry": "B3u (∥ a)", "relative_intensity": 0, "raman_active": false, "kinetic_energy": "Ba 86%"}, {"frequency_cm-1": 99, "symmetry": "B1u (∥ c)", "relative_intensity": 18, "raman_active": false, "kinetic_energy": "F 76%, Ba 18%"}, {"frequency_cm-1": 101, "symmetry": "Ag", "relative_intensity": null, "raman_active": true, "kinetic_energy": "Ba 74%, F 20%"}, {"frequency_cm-1": 102, "symmetry": "B3u (∥ a)", "relative_intensity": 2, "raman_active": false, "kinetic_energy": "Ba 73%, F 25%"}, {"frequency_cm-1": 110, "symmetry": "B2u (∥ b)", "relative_intensity": 15, "raman_active": false, "kinetic_energy": "F 77%, Ba 22%"}, {"frequency_cm-1": 110, "symmetry": "B3g", "relative_intensity": null, "raman_active": true, "kinetic_energy": "F 70%, Ba 29%"}, {"frequency_cm-1": 111, "symmetry": "B2g", "relative_intensity": null, "raman_active": true, "kinetic_energy": "Ba 64%, F 35%"}, {"frequency_cm-1": 112, "symmetry": "Au", "relative_intensity": null, "raman_active": false, "kinetic_energy": "F 65%, Ba 34%"}, {"frequency_cm-1": 116, "symmetry": "B2u (∥ b)", "relative_intensity": 1, "raman_active": false, "kinetic_energy": "F 93%", "motion": "turns AlF₆ groups"}, {"frequency_cm-1": 117, "symmetry": "B3g", "relative_intensity": null, "raman_active": true, "kinetic_energy": "Ba 55%, F 44%"}, {"frequency_cm-1": 117, "symmetry": "B1g", "relative_intensity": null, "raman_active": true, "kinetic_energy": "F 95%", "motion": "turns AlF₆ groups"}, {"frequency_cm-1": 119, "symmetry": "Ag", "relative_intensity": null, "raman_active": true, "kinetic_energy": "Ba 72%, F 25%"}, {"frequency_cm-1": 121, "symmetry": "B2g", "relative_intensity": null, "raman_active": true, "kinetic_energy": "Ba 58%, F 39%"}, {"frequency_cm-1": 124, "symmetry": "B2g", "relative_intensity": null, "raman_active": true, "kinetic_energy": "Ba 76%, F 20%"}, {"frequency_cm-1": 124, "symmetry": "B1g", "relative_intensity": null, "raman_active": true, "kinetic_energy": "Ba 64%, F 35%"}, {"frequency_cm-1": 133, "symmetry": "B1u (∥ c)", "relative_intensity": 0, "raman_active": false, "kinetic_energy": "Ba 90%"}, {"frequency_cm-1": 134, "symmetry": "Ag", "relative_intensity": null, "raman_active": true, "kinetic_energy": "Ba 72%, F 26%"}, {"frequency_cm-1": 136, "symmetry": "B3g", "relative_intensity": null, "raman_active": true, "kinetic_energy": "F 77%, Ba 15%"}, {"frequency_cm-1": 136, "symmetry": "B1u (∥ c)", "relative_intensity": 7, "raman_active": false, "kinetic_energy": "Ba 86%"}, {"frequency_cm-1": 139, "symmetry": "B3u (∥ a)", "relative_intensity": 2, "raman_active": false, "kinetic_energy": "Ba 84%, F 15%"}, {"frequency_cm-1": 143, "symmetry": "B1g", "relative_intensity": null, "raman_active": true, "kinetic_energy": "F 83%"}, {"frequency_cm-1": 143, "symmetry": "Au", "relative_intensity": null, "raman_active": false, "kinetic_energy": "F 85%"}, {"frequency_cm-1": 146, "symmetry": "B2u (∥ b)", "relative_intensity": 0, "raman_active": false, "kinetic_energy": "F 93%"}, {"frequency_cm-1": 149, "symmetry": "B2u (∥ b)", "relative_intensity": 24, "raman_active": false, "kinetic_energy": "F 82%"}, {"frequency_cm-1": 151, "symmetry": "Au", "relative_intensity": null, "raman_active": false, "kinetic_energy": "F 83%"}, {"frequency_cm-1": 152, "symmetry": "B3u (∥ a)", "relative_intensity": 20, "raman_active": false, "kinetic_energy": "F 59%, Ba 32%", "motion": "shifts AlF₆ groups"}, {"frequency_cm-1": 154, "symmetry": "B2g", "relative_intensity": null, "raman_active": true, "kinetic_energy": "F 67%, Ba 21%", "motion": "shifts AlF₆ groups"}, {"frequency_cm-1": 158, "symmetry": "B1u (∥ c)", "relative_intensity": 26, "raman_active": false, "kinetic_energy": "F 65%, Ba 22%"}, {"frequency_cm-1": 159, "symmetry": "B1g", "relative_intensity": null, "raman_active": true, "kinetic_energy": "F 95%"}, {"frequency_cm-1": 160, "symmetry": "Ag", "relative_intensity": null, "raman_active": true, "kinetic_energy": "Ba 54%, F 40%"}, {"frequency_cm-1": 160, "symmetry": "B3g", "relative_intensity": null, "raman_active": true, "kinetic_energy": "F 95%"}, {"frequency_cm-1": 163, "symmetry": "B3u (∥ a)", "relative_intensity": 23, "raman_active": false, "kinetic_energy": "F 74%, Ba 19%"}, {"frequency_cm-1": 165, "symmetry": "B1u (∥ c)", "relative_intensity": 32, "raman_active": false, "kinetic_energy": "F 80%, Ba 18%"}, {"frequency_cm-1": 168, "symmetry": "Ag", "relative_intensity": null, "raman_active": true, "kinetic_energy": "F 85%, Ba 15%"}, {"frequency_cm-1": 172, "symmetry": "B1u (∥ c)", "relative_intensity": 11, "raman_active": false, "kinetic_energy": "F 71%, Ba 24%"}, {"frequency_cm-1": 178, "symmetry": "Ag", "relative_intensity": null, "raman_active": true, "kinetic_energy": "F 77%, Ba 16%"}, {"frequency_cm-1": 183, "symmetry": "Au", "relative_intensity": null, "raman_active": false, "kinetic_energy": "F 94%"}, {"frequency_cm-1": 183, "symmetry": "B2u (∥ b)", "relative_intensity": 38, "raman_active": false, "kinetic_energy": "F 92%"}, {"frequency_cm-1": 183, "symmetry": "B3g", "relative_intensity": null, "raman_active": true, "kinetic_energy": "F 96%"}, {"frequency_cm-1": 184, "symmetry": "B1g", "relative_intensity": null, "raman_active": true, "kinetic_energy": "F 96%"}, {"frequency_cm-1": 185, "symmetry": "B3u (∥ a)", "relative_intensity": 27, "raman_active": false, "kinetic_energy": "F 88%"}, {"frequency_cm-1": 185, "symmetry": "B2g", "relative_intensity": null, "raman_active": true, "kinetic_energy": "F 84%"}, {"frequency_cm-1": 205, "symmetry": "Au", "relative_intensity": null, "raman_active": false, "kinetic_energy": "F 97%"}, {"frequency_cm-1": 205, "symmetry": "B2u (∥ b)", "relative_intensity": 0, "raman_active": false, "kinetic_energy": "F 96%"}, {"frequency_cm-1": 208, "symmetry": "B1g", "relative_intensity": null, "raman_active": true, "kinetic_energy": "F 98%"}, {"frequency_cm-1": 208, "symmetry": "B3g", "relative_intensity": null, "raman_active": true, "kinetic_energy": "F 98%"}, {"frequency_cm-1": 210, "symmetry": "B2g", "relative_intensity": null, "raman_active": true, "kinetic_energy": "F 80%"}, {"frequency_cm-1": 212, "symmetry": "B3u (∥ a)", "relative_intensity": 16, "raman_active": false, "kinetic_energy": "F 91%"}, {"frequency_cm-1": 216, "symmetry": "Ag", "relative_intensity": null, "raman_active": true, "kinetic_energy": "F 95%"}, {"frequency_cm-1": 219, "symmetry": "B1u (∥ c)", "relative_intensity": 0, "raman_active": false, "kinetic_energy": "F 92%"}, {"frequency_cm-1": 224, "symmetry": "B2g", "relative_intensity": null, "raman_active": true, "kinetic_energy": "F 87%"}, {"frequency_cm-1": 225, "symmetry": "B2u (∥ b)", "relative_intensity": 4, "raman_active": false, "kinetic_energy": "F 98%", "motion": "bends AlF₆ groups"}, {"frequency_cm-1": 230, "symmetry": "Au", "relative_intensity": null, "raman_active": false, "kinetic_energy": "F 99%", "motion": "bends AlF₆ groups"}, {"frequency_cm-1": 232, "symmetry": "B3u (∥ a)", "relative_intensity": 3, "raman_active": false, "kinetic_energy": "F 98%", "motion": "bends AlF₆ groups"}, {"frequency_cm-1": 233, "symmetry": "B2g", "relative_intensity": null, "raman_active": true, "kinetic_energy": "F 90%"}, {"frequency_cm-1": 234, "symmetry": "B3g", "relative_intensity": null, "raman_active": true, "kinetic_energy": "F 99%", "motion": "bends AlF₆ groups"}, {"frequency_cm-1": 235, "symmetry": "B1g", "relative_intensity": null, "raman_active": true, "kinetic_energy": "F 98%", "motion": "bends AlF₆ groups"}, {"frequency_cm-1": 235, "symmetry": "B1u (∥ c)", "relative_intensity": 2, "raman_active": false, "kinetic_energy": "F 92%", "motion": "bends AlF₆ groups"}, {"frequency_cm-1": 236, "symmetry": "Ag", "relative_intensity": null, "raman_active": true, "kinetic_energy": "F 96%", "motion": "bends AlF₆ groups"}, {"frequency_cm-1": 237, "symmetry": "Au", "relative_intensity": null, "raman_active": false, "kinetic_energy": "F 98%", "motion": "bends AlF₆ groups"}, {"frequency_cm-1": 237, "symmetry": "B1g", "relative_intensity": null, "raman_active": true, "kinetic_energy": "F 99%", "motion": "bends AlF₆ groups"}, {"frequency_cm-1": 238, "symmetry": "B2u (∥ b)", "relative_intensity": 0, "raman_active": false, "kinetic_energy": "F 98%", "motion": "bends AlF₆ groups"}, {"frequency_cm-1": 242, "symmetry": "B3g", "relative_intensity": null, "raman_active": true, "kinetic_energy": "F 99%", "motion": "bends AlF₆ groups"}, {"frequency_cm-1": 263, "symmetry": "B1u (∥ c)", "relative_intensity": 32, "raman_active": false, "kinetic_energy": "F 91%"}, {"frequency_cm-1": 265, "symmetry": "Ag", "relative_intensity": null, "raman_active": true, "kinetic_energy": "F 97%"}, {"frequency_cm-1": 270, "symmetry": "B2g", "relative_intensity": null, "raman_active": true, "kinetic_energy": "F 89%"}, {"frequency_cm-1": 279, "symmetry": "B1u (∥ c)", "relative_intensity": 4, "raman_active": false, "kinetic_energy": "F 94%"}, {"frequency_cm-1": 283, "symmetry": "B3u (∥ a)", "relative_intensity": 30, "raman_active": false, "kinetic_energy": "F 94%"}, {"frequency_cm-1": 287, "symmetry": "Ag", "relative_intensity": null, "raman_active": true, "kinetic_energy": "F 89%"}, {"frequency_cm-1": 296, "symmetry": "B2g", "relative_intensity": null, "raman_active": true, "kinetic_energy": "F 91%"}, {"frequency_cm-1": 300, "symmetry": "B3u (∥ a)", "relative_intensity": 3, "raman_active": false, "kinetic_energy": "F 88%"}, {"frequency_cm-1": 315, "symmetry": "B2g", "relative_intensity": null, "raman_active": true, "kinetic_energy": "F 98%"}, {"frequency_cm-1": 316, "symmetry": "Ag", "relative_intensity": null, "raman_active": true, "kinetic_energy": "F 98%"}, {"frequency_cm-1": 316, "symmetry": "B1u (∥ c)", "relative_intensity": 0, "raman_active": false, "kinetic_energy": "F 96%"}, {"frequency_cm-1": 317, "symmetry": "B3u (∥ a)", "relative_intensity": 0, "raman_active": false, "kinetic_energy": "F 97%"}, {"frequency_cm-1": 322, "symmetry": "B2u (∥ b)", "relative_intensity": 0, "raman_active": false, "kinetic_energy": "F 100%", "motion": "bends AlF₆ groups"}, {"frequency_cm-1": 324, "symmetry": "Au", "relative_intensity": null, "raman_active": false, "kinetic_energy": "F 100%", "motion": "bends AlF₆ groups"}, {"frequency_cm-1": 326, "symmetry": "Ag", "relative_intensity": null, "raman_active": true, "kinetic_energy": "F 95%", "motion": "bends AlF₆ groups"}, {"frequency_cm-1": 328, "symmetry": "B1g", "relative_intensity": null, "raman_active": true, "kinetic_energy": "F 100%", "motion": "bends AlF₆ groups"}, {"frequency_cm-1": 329, "symmetry": "B3u (∥ a)", "relative_intensity": 4, "raman_active": false, "kinetic_energy": "F 92%", "motion": "bends AlF₆ groups"}, {"frequency_cm-1": 329, "symmetry": "B3g", "relative_intensity": null, "raman_active": true, "kinetic_energy": "F 100%", "motion": "bends AlF₆ groups"}, {"frequency_cm-1": 330, "symmetry": "B1u (∥ c)", "relative_intensity": 5, "raman_active": false, "kinetic_energy": "F 97%"}, {"frequency_cm-1": 338, "symmetry": "B2g", "relative_intensity": null, "raman_active": true, "kinetic_energy": "F 98%", "motion": "bends AlF₆ groups"}, {"frequency_cm-1": 338, "symmetry": "Ag", "relative_intensity": null, "raman_active": true, "kinetic_energy": "F 97%", "motion": "bends AlF₆ groups"}, {"frequency_cm-1": 341, "symmetry": "B2g", "relative_intensity": null, "raman_active": true, "kinetic_energy": "F 96%", "motion": "bends AlF₆ groups"}, {"frequency_cm-1": 351, "symmetry": "B1u (∥ c)", "relative_intensity": 0, "raman_active": false, "kinetic_energy": "F 97%", "motion": "bends AlF₆ groups"}, {"frequency_cm-1": 352, "symmetry": "B3u (∥ a)", "relative_intensity": 0, "raman_active": false, "kinetic_energy": "F 91%", "motion": "bends AlF₆ groups"}, {"frequency_cm-1": 376, "symmetry": "Au", "relative_intensity": null, "raman_active": false, "kinetic_energy": "F 100%", "motion": "stretches Al–F antisymmetrically"}, {"frequency_cm-1": 378, "symmetry": "B2u (∥ b)", "relative_intensity": 0, "raman_active": false, "kinetic_energy": "F 100%", "motion": "stretches Al–F antisymmetrically"}, {"frequency_cm-1": 383, "symmetry": "Ag", "relative_intensity": null, "raman_active": true, "kinetic_energy": "F 95%"}, {"frequency_cm-1": 383, "symmetry": "B2g", "relative_intensity": null, "raman_active": true, "kinetic_energy": "F 92%", "motion": "stretches Al–F antisymmetrically"}, {"frequency_cm-1": 384, "symmetry": "B3g", "relative_intensity": null, "raman_active": true, "kinetic_energy": "F 99%", "motion": "stretches Al–F antisymmetrically"}, {"frequency_cm-1": 386, "symmetry": "B1g", "relative_intensity": null, "raman_active": true, "kinetic_energy": "F 100%", "motion": "stretches Al–F antisymmetrically"}, {"frequency_cm-1": 388, "symmetry": "Au", "relative_intensity": null, "raman_active": false, "kinetic_energy": "F 76%, Al 24%", "motion": "bends AlF₆ groups"}, {"frequency_cm-1": 389, "symmetry": "B3u (∥ a)", "relative_intensity": 2, "raman_active": false, "kinetic_energy": "F 95%"}, {"frequency_cm-1": 390, "symmetry": "B3g", "relative_intensity": null, "raman_active": true, "kinetic_energy": "F 76%, Al 23%", "motion": "bends AlF₆ groups"}, {"frequency_cm-1": 391, "symmetry": "B2u (∥ b)", "relative_intensity": 17, "raman_active": false, "kinetic_energy": "F 76%, Al 24%", "motion": "bends AlF₆ groups"}, {"frequency_cm-1": 393, "symmetry": "B1g", "relative_intensity": null, "raman_active": true, "kinetic_energy": "F 76%, Al 23%", "motion": "bends AlF₆ groups"}, {"frequency_cm-1": 394, "symmetry": "B1u (∥ c)", "relative_intensity": 3, "raman_active": false, "kinetic_energy": "F 98%", "motion": "stretches Al–F antisymmetrically"}, {"frequency_cm-1": 395, "symmetry": "Ag", "relative_intensity": null, "raman_active": true, "kinetic_energy": "F 84%, Al 16%", "motion": "bends AlF₆ groups"}, {"frequency_cm-1": 399, "symmetry": "B1u (∥ c)", "relative_intensity": 12, "raman_active": false, "kinetic_energy": "F 82%, Al 18%", "motion": "bends AlF₆ groups"}, {"frequency_cm-1": 399, "symmetry": "B2g", "relative_intensity": null, "raman_active": true, "kinetic_energy": "F 90%", "motion": "bends AlF₆ groups"}, {"frequency_cm-1": 402, "symmetry": "B3u (∥ a)", "relative_intensity": 6, "raman_active": false, "kinetic_energy": "F 87%", "motion": "bends AlF₆ groups"}, {"frequency_cm-1": 405, "symmetry": "B1u (∥ c)", "relative_intensity": 0, "raman_active": false, "kinetic_energy": "F 93%", "motion": "bends AlF₆ groups"}, {"frequency_cm-1": 417, "symmetry": "B3u (∥ a)", "relative_intensity": 1, "raman_active": false, "kinetic_energy": "F 90%"}, {"frequency_cm-1": 418, "symmetry": "Ag", "relative_intensity": null, "raman_active": true, "kinetic_energy": "F 90%", "motion": "bends AlF₆ groups"}, {"frequency_cm-1": 418, "symmetry": "B2g", "relative_intensity": null, "raman_active": true, "kinetic_energy": "F 93%", "motion": "bends AlF₆ groups"}, {"frequency_cm-1": 536, "symmetry": "Ag", "relative_intensity": null, "raman_active": true, "kinetic_energy": "F 92%", "motion": "stretches Al–F"}, {"frequency_cm-1": 537, "symmetry": "B3u (∥ a)", "relative_intensity": 0, "raman_active": false, "kinetic_energy": "F 92%", "motion": "stretches Al–F"}, {"frequency_cm-1": 538, "symmetry": "B1u (∥ c)", "relative_intensity": 8, "raman_active": false, "kinetic_energy": "F 92%", "motion": "stretches Al–F"}, {"frequency_cm-1": 540, "symmetry": "B2g", "relative_intensity": null, "raman_active": true, "kinetic_energy": "F 95%", "motion": "stretches Al–F symmetrically"}, {"frequency_cm-1": 574, "symmetry": "Ag", "relative_intensity": null, "raman_active": true, "kinetic_energy": "Al 58%, F 42%", "motion": "stretches Al–F antisymmetrically"}, {"frequency_cm-1": 580, "symmetry": "B3u (∥ a)", "relative_intensity": 95, "raman_active": false, "kinetic_energy": "Al 60%, F 40%", "motion": "stretches Al–F antisymmetrically"}, {"frequency_cm-1": 592, "symmetry": "B2u (∥ b)", "relative_intensity": 100, "raman_active": false, "kinetic_energy": "Al 59%, F 41%", "motion": "stretches Al–F antisymmetrically"}, {"frequency_cm-1": 593, "symmetry": "Au", "relative_intensity": null, "raman_active": false, "kinetic_energy": "Al 59%, F 41%", "motion": "stretches Al–F antisymmetrically"}, {"frequency_cm-1": 595, "symmetry": "B1g", "relative_intensity": null, "raman_active": true, "kinetic_energy": "Al 60%, F 40%", "motion": "stretches Al–F antisymmetrically"}, {"frequency_cm-1": 596, "symmetry": "B3g", "relative_intensity": null, "raman_active": true, "kinetic_energy": "Al 59%, F 41%", "motion": "stretches Al–F antisymmetrically"}, {"frequency_cm-1": 601, "symmetry": "B1u (∥ c)", "relative_intensity": 62, "raman_active": false, "kinetic_energy": "Al 59%, F 41%", "motion": "stretches Al–F antisymmetrically"}, {"frequency_cm-1": 605, "symmetry": "B2g", "relative_intensity": null, "raman_active": true, "kinetic_energy": "Al 62%, F 38%", "motion": "stretches Al–F antisymmetrically"}, {"frequency_cm-1": 617, "symmetry": "B3u (∥ a)", "relative_intensity": 5, "raman_active": false, "kinetic_energy": "Al 54%, F 45%", "motion": "stretches Al–F antisymmetrically"}, {"frequency_cm-1": 625, "symmetry": "Ag", "relative_intensity": null, "raman_active": true, "kinetic_energy": "Al 56%, F 43%", "motion": "stretches Al–F antisymmetrically"}, {"frequency_cm-1": 630, "symmetry": "B1u (∥ c)", "relative_intensity": 26, "raman_active": false, "kinetic_energy": "Al 54%, F 45%", "motion": "stretches Al–F antisymmetrically"}, {"frequency_cm-1": 660, "symmetry": "B2g", "relative_intensity": null, "raman_active": true, "kinetic_energy": "Al 57%, F 43%", "motion": "stretches Al–F antisymmetrically"}]}, "ground_state": {"method": "r²SCAN", "program": "dft", "energy_above_hull_meV_per_atom": 8, "magnetic_order": "none"}, "notes_on_the_results": {"notes": ["The second strongest line, at 580 cm⁻¹, is 95% as strong as the strongest, so a small error could make them change places.", "The Born charges, as means over directions and each element's atoms, are 2.62 for Ba, 2.87 for Al and −1.19 for F. A line's dipole needn't follow from the mean Born charges, since their principal values run from −1.53 to −0.80 for F.", "The polar mode at 23 cm⁻¹ is so soft that a small error in the forces would move it far.", "The lowest vibration at Γ, at 16 cm⁻¹, is too near zero to tell whether the crystal would distort."]}, "run_times": {"this_property": ["r²SCAN DFPT Γ-point phonons, permittivity and Born charges with their ground state (52 atoms, 12 k-points, further k-points of its own for the field's response): 3.6 min on 16 vCPUs (AMD EPYC)."]}}